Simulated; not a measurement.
{"formula": "Cs3Nb5O14", "space_group": "P31m", "property": "refractive index and optical absorption", "method": {"name": "r²SCAN by independent particles, moved to HSE06's gap, without excitons, local fields, phonons or spin–orbit coupling", "program": "dft", "known_error": "In our tests on 54 crystals with direct gaps over 1.2 eV, it missed the refractive index measured below the gap by 3% on average, while Abbe numbers were about a quarter too high, and absorption near the edge was often only half the measured."}, "notes": ["The onsets share the error of HSE06's gap. In our tests on 35 oxides of early transition metals to which it gave over 4 eV, HSE06's gap was always wider than the measured one, mostly an edge of absorption, by 1.0 eV on average.", "The remaining notes are on the crystal's structure and ground state.", "In a wide-gap oxide of Ti, V, Nb, Ta, Mo or W, the gap in r²SCAN is typically 0 to 15% below the measured edge of absorption, by our tests."], "structure": {"cell": {"a": 9.326, "c": 5.644}, "sites": [["Cs", "3c", 0.3807, 0, 0], ["Nb", "2b", "1/3", "2/3", 0.4864], ["Nb", "3c", 0.7704, 0, 0.5029], ["O", "2b", "1/3", "2/3", 0.7988], ["O", "3c", 0.1689, 0, 0.4458], ["O", "3c", 0.7447, 0, 0.8082], ["O", "6d", 0.1674, 0.7089, 0.3798]], "relaxed_in": "r²SCAN", "starting_structure": "a guess, made by putting other elements into a known structure and scaling its cell"}, "values": {"refractive_index_at_long_wavelengths": 1.85, "electronic_permittivity": 3.41, "refractive_index_at_589_nm": 1.88, "refractive_index_at_589_nm_by_polarisation": {"across c": 1.88, "along c": 1.89}, "birefringence_at_long_wavelengths": 0.012, "birefringence_at_589_nm": 0.004, "abbe_number": 33, "onset_of_direct_absorption_at_1_per_μm_eV": 5.36, "onset_above_band_gap_eV": 0.17, "onset_of_direct_absorption_at_10_per_μm_eV": 5.36, "direct_absorption_at_589_nm_per_μm": 0, "efficiency_of_an_ideal_solar_cell_0.5_μm_thick_by_direct_absorption_percent": 0.0}, "ground_state": {"method": "r²SCAN", "program": "dft", "energy_above_hull_meV_per_atom": 68, "magnetic_order": "none"}, "notes_on_the_results": {"notes": ["Every transition is moved up by 1.06 eV, which makes the least direct gap 5.36 eV, as in HSE06. The band gap in HSE06 is 5.19 eV, and without phonons nothing is absorbed between the two.", "The transition across r²SCAN's least direct gap, at Γ, is weak: its Kane energy 2|p|²/m is 0.89 eV, as a mean over polarisations (1.3 across c and 0.02 along c). Several states lie at each end, and the Kane energy is summed over those at one end. The first transition at that point whose mean Kane energy is 1 eV or more lies 0.78 eV higher. But absorption is strong just above that gap, so the transition across the least direct gap doesn't describe the edge.", "Some polarisation reaches 1 per μm at 5.36 eV, and at 5.47 eV all of them do, a spread of 0.11 eV. By axis, it is first reached at 5.36 eV across c and 5.47 eV along c.", "Up to 12 eV, the mean ε₂, smoothed by 0.1 eV, has peaks of 2.6 at 5.6 eV, 4.9 at 7.5 eV, 3.7 at 9.0 eV and 4.1 at 10.6 eV."]}, "run_times": {"this_property": ["HSE06 single point (22 atoms, 16 k-points): 27 s on 16 vCPUs (Intel Xeon).", "r²SCAN single point with independent-particle optics (22 atoms, 45 k-points, 196 bands, k·p interpolation between the k-points): 2.2 min on 4 vCPUs (Intel Xeon).", "r²SCAN single point with independent-particle optics (22 atoms, 45 k-points, 1 k-point for the optics, 69 empty bands): 68 s on 4 vCPUs (Intel Xeon).", "Together these used 20 vCPU-minutes."]}}